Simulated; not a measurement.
{"formula": "Rb4LiPu3O12", "space_group": "I4/m", "property": "Bader charges", "method": {"name": "r²SCAN+U (U = 1 eV on Pu), with Bader's analysis of the density", "program": "our DFT code", "known_error": "In our tests on over 100 crystals, our DFT code's and VASP's mean charges of an element differed by 0.01 e in the median, and by about 0.3 e at most, in perchlorates, where our DFT code's match a calculation with all the electrons."}, "notes": ["Sites are numbered by element in the order of the structure's list, and are given only where an element's atoms differ by 0.05 e or more.", "A Bader charge is not an oxidation state: in a salt it's usually smaller, and in an alloy it also counts how the atoms share the space.", "Our own script averages the atoms' charges, and gives any maximum of the density on a bond between two like atoms of a non-metal or metalloid to those atoms.", "The values leave out spin–orbit coupling.", "The remaining notes are on the crystal's structure and ground state.", "With spin–orbit coupling a gap in r²SCAN+U is usually too narrow, so it needn't be nearer the real one than the gap without.", "r²SCAN+U can choose the wrong magnetic order, or give one to a crystal that really has none.", "With a U, an order of the f orbitals can distort a crystal far more than it really does."], "caution": "The crystal's structure or ground state is in some doubt; see the notes after the results.", "structure": {"cell": {"a": 8.6, "c": 8.584}, "sites": [["Rb", "8f", 0.25, 0.25, 0.25], ["Li", "2a", 0, 0, 0], ["Pu", "2b", 0, 0, 0.5], ["Pu", "4c", 0, 0.5, 0], ["O", "4d", 0, 0.5, 0.25], ["O", "4e", 0, 0, 0.281], ["O", "8h", 0.002, 0.2844, 0], ["O", "8h", 0.2592, 0.4978, 0]], "relaxed_in": "r²SCAN+U (U = 1 eV on Pu)", "starting_structure": "a calculated one from the Alexandria database"}, "values": {"mean_charges_e": {"Rb": 0.86, "Li": 0.94, "Pu": 2.71, "O": -1.04}, "charges_of_unlike_sites_e": {"Pu1": 2.75, "Pu2": 2.68, "O1": -1.13, "O2": -0.98, "O3": -0.98, "O4": -1.09}, "mean_basin_volumes_Å3": {"Rb": 22.6, "Li": 4.3, "Pu": 13.5, "O": 15.2}}, "ground_state": {"method": "r²SCAN+U", "program": "our DFT code", "energy_above_hull_meV_per_atom": 7, "magnetic_order": "ferrimagnetic"}, "notes_on_the_results": {"notes": ["The remaining notes are on the crystal's structure and ground state.", "The crystal's structure is within 0.1 Å of space group I4/mmm.", "The crystal's relaxation began in space group Im-3m with 20 atoms in the primitive cell, and didn't keep that symmetry.", "The ground state's moments on plutonium are the spins alone, without the orbital moments that spin–orbit coupling brings. The real moments on plutonium, and their order, may be quite different, or they may vanish."]}, "run_times": {"this_property": ["Our DFT code, r²SCAN+U single point with Bader charges (20 atoms, 150 k-points, spin-polarised): 2.5 min on 16 vCPUs (Intel Xeon)."]}}